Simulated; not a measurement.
{"formula": "Al", "space_group": "P6_3/mmc", "property": "dilute substitutional solute", "of": {"solute": "Sb"}, "method": {"name": "r²SCAN supercell, relaxed in a fixed cell and corrected for its strain", "program": "dft", "known_error": "In pure non-magnetic metals, plain r²SCAN missed 22 measured heats of solution by 0.13 eV on average and up to 0.5, 32 changes of volume by 0.6 Å³ and up to 3.8, with transition metals' the worst, and 18 bindings with a vacancy by 0.07 eV and up to 0.2, and all three heats at saturation were 0.3 to 0.7 eV too high."}, "notes": ["One atom of Sb took the place of one of Al in a supercell of 48 atoms that repeats every 9.3 Å, and the atoms were relaxed in the fixed cell."], "caution": "The crystal's structure or ground state is in some doubt; see the notes after the results.", "values": {"replaces": "Al", "heat_of_solution_from_its_element_eV": 1.26, "the_same_with_the_replaced_atom_put_in_its_reference_form_eV": 1.22, "heat_of_solution_at_saturation_eV": null, "change_of_volume_Å3_per_solute_atom": 12.4, "strongest_binding_with_a_neighbouring_vacancy_eV": 0.31}, "structure": {"cell": {"a": 2.818, "c": 4.658}, "sites": [["Al", "2c", "1/3", "2/3", 0.25]], "relaxed_in": "r²SCAN", "starting_structure": "a calculated one from the Materials Cloud three-dimensional crystals database, as copied in the data set Massive Atomic Diversity"}, "ground_state": {"method": "r²SCAN", "program": "dft", "energy_above_hull_meV_per_atom": 39, "magnetic_order": "none"}, "notes_on_the_results": {"notes": ["Its heat of solution is 1.26 eV, counted from rhombohedral Sb (space group R-3m). At saturation the heat is 1.80 eV, with a chemical potential, counted from the element at 0 K, of −0.54 eV for Sb, in equilibrium with elemental Al and solid AlSb from the Materials Project. The higher the heat at saturation, the less dissolves. The host lies 39 meV per atom above the reference form of its element. The replaced atom is counted as joining the host itself, but the solute's chemical potential at saturation is the one beside that form, so where a compound sets it, that heat is lower than it would be beside the host. The heat at saturation isn't settled for this form of the host, and is only for information.", "Relaxing moves the nearest atoms: 12 Al by 0.08 Å outwards. The Sb stays on the site, and as nearest neighbours has 12 Al at 2.89 to 2.92 Å. By the cell's stress and the host's bulk modulus, each atom of Sb would swell the crystal by 12.4 Å³, or 77% of a mean atom's volume. For the fixed cell's strain, 0.04 eV has been taken off its energy there. For a large misfit, larger cells changed the heats by up to 0.2 eV in our three tests, and may change them by more. This state has no moments, and no run started with one on the solute.", "Its binding energy with a vacancy of Al at 2.82 Å is 0.31 eV, so they attract. There the Sb moves 0.28 Å towards the empty site. With other neighbours it is 0.30 eV for Al at 2.84 Å. Each is counted from the solute and the vacancy in cells of their own, with every cell corrected for its strain.", "No site between the atoms was calculated. Each cell was relaxed again after the Sb, or a lone vacancy's neighbour, had been pushed 0.3 Å off its place, so that no symmetry could hold it. That gained no more than 0.02 eV. A lower form may still have been missed. Zero-point motion and the entropy of vibrations are left out.", "The remaining notes are on the crystal's structure and ground state.", "Another structure of this formula, a measured one (COD 9012002) in space group Fm-3m, lies 38 meV per atom below the crystal."]}, "run_times": {"this_property": ["Choice of a supercell: 3 s on 16 vCPUs (AMD EPYC).", "r²SCAN single point, 3 runs (2 atoms, 6,048 k-points): 6 s each on 4 vCPUs (AMD EPYC), summing to 18 s.", "r²SCAN single point, 4 runs (252 k-points): from 30 s (48 atoms) to 79 s (47 atoms) on 16 vCPUs (AMD EPYC), summing to 3.5 min.", "r²SCAN relaxation in a fixed cell, 12 runs (3×3×3 k-mesh): from 11 s (47 atoms, 4 steps) to 40 s (48 atoms, 5 steps) on 16 vCPUs (AMD EPYC), summing to 4.5 min.", "Together these used 2.2 vCPU-hours.", "Its runs, timed or not, include those on the perfect crystal, but not any shared ones behind its elements' energies and its competing phases."]}}